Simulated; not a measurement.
{"formula": "Rb4NaNp3O12", "space_group": "I4/mmm", "property": "Mössbauer parameters", "of": {"nucleus": "237Np"}, "method": {"name": "r²SCAN", "program": "dft", "known_error": "In our tests its isomer shifts missed 6 measured ones by 6 mm/s on average, of a range of 92."}, "notes": ["The parameters are for atoms at rest. They are calculated with harder PAW data than usual. Velocities are for the γ ray of 59.54 keV. They are calculated without the U, on the structure and in the magnetic order that r²SCAN+U gave. The coupling is eQVzz, for the ground level's tabulated quadrupole moment Q of +3886 mb (Stone, IAEA, INDC(NDS)-0833, 2021). A site's number counts its element's sites in the structure's order.", "The isomer shift is against NpAl₂, from the density at the nucleus by a straight line that is fitted to the measured shifts of 6 sites. So few sites, of which only one is in a metal, make the known error itself unsure. The one of Np(VI) was missed by 16 mm/s when it was left out of the fit. We haven't compared this nucleus's calculated couplings with measured ones.", "Spin–orbit coupling is left out, which can move the gradients at and beside Np. In our tests it moved some heavy elements' by next to nothing, and Bi's in Bi₂Se₃ by over half.", "The gradients are those of the magnetic state, whose order, uneven filling of the orbitals or slight distortion can give a site a gradient or an asymmetry that the structure's symmetry forbids.", "The remaining notes are on the crystal's structure and ground state.", "The ground state's moments on neptunium are the spins alone, without the orbital moments that spin–orbit coupling brings. The real moments on neptunium, and their order, may be quite different, or they may vanish.", "With spin–orbit coupling a gap in r²SCAN+U is usually too narrow, so it needn't be nearer the real one than the gap without.", "r²SCAN+U can choose the wrong magnetic order, or give one to a crystal that really has none.", "With a U, an order of the f orbitals can distort a crystal far more than it really does."], "caution": "The crystal's structure or ground state is in some doubt; see the notes after the results.", "values": {"sites": {"Np1": {"isomer_shift_mm_per_s": -81, "quadrupole_coupling_mm_per_s": null}, "Np2": {"isomer_shift_mm_per_s": -57, "quadrupole_coupling_mm_per_s": null}}, "mean_isomer_shift_mm_per_s": -65}, "structure": {"cell": {"a": 8.668, "c": 8.65}, "sites": [["Rb", "8f", 0.25, 0.25, 0.25], ["Na", "2a", 0, 0, 0], ["Np", "2b", 0, 0, 0.5], ["Np", "4c", 0, 0.5, 0], ["O", "4d", 0, 0.5, 0.25], ["O", "4e", 0, 0, 0.2843], ["O", "8i", 0.2849, 0, 0], ["O", "8j", 0.2576, 0.5, 0]], "relaxed_in": "r²SCAN+U (U = 1 eV on Np)", "starting_structure": "a calculated one from the Alexandria database"}, "ground_state": {"method": "r²SCAN+U", "program": "dft", "energy_above_hull_meV_per_atom": 0, "magnetic_order": "antiferromagnetic"}, "notes_on_the_results": {"notes": ["At Np1 the calculation gives a quadrupole coupling eQVzz of +172.16 mm/s, from Vzz = +88.0 along c (towards a neighbouring O) and η = 0, with Vzz in 10²¹ V/m².", "At Np2 the calculation gives a quadrupole coupling eQVzz of +134.55 mm/s, from Vzz = +68.8 at right angles to c (towards a neighbouring O) and η = 0.16, with Vzz in 10²¹ V/m².", "No quadrupole coupling is given as a value, since the f shell may be partly filled, and this calculation can't be relied on for which of its orbitals are filled.", "No hyperfine field is given, since at Np it usually comes mostly from the 5f electrons' orbital moment, which needs spin–orbit coupling.", "The remaining notes are on the crystal's structure and ground state.", "The crystal's relaxation began in space group Im-3m with 20 atoms in the primitive cell, and didn't keep that symmetry.", "The electrons with a U may settle in several states, and this is the lowest that a search found in this cell."]}, "run_times": {"this_property": ["r²SCAN single point (20 atoms, 3×3×3 k-mesh, spin-polarised): 31 s on 4 vCPUs (AMD EPYC).", "r²SCAN single point (20 atoms, 5×5×5 k-mesh, spin-polarised): 37 s on 16 vCPUs (Intel Xeon).", "r²SCAN single point with electric field gradients (20 atoms, 5×5×5 k-mesh, spin-polarised, 800 eV cutoff): 45 s on 16 vCPUs (AMD EPYC).", "Together these used 24 vCPU-minutes."]}}